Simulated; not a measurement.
{"step": "HCN* → CH* + N*", "face": "Ir(111)", "about": "Part of a network of reactions for the thermal atomic layer deposition of Ir on itself. The slab was cut from the crystal at rev-vdW-DF2's lattice (a = 3.859 Å), and is 11.1 Å thick, with its lowest 67% of atoms held. In rev-vdW-DF2's tests of this slab with Cl, CO and an adatom, a finer k-mesh than the energies' moved an energy of adsorption by up to 0.02 eV (1.0%), a wider cell (where the site was the same) by 0.05 eV (2.3%), and more held layers by 0.06 eV (2.9%), where the percentages are of those energies' mean size.", "method": "Plane-wave PAW DFT in our DFT code. rev-vdW-DF2 made the structures and vibrations, from starts that learned potentials proposed, and r²SCAN+rVV10, optB88-vdW and RPBE are single points on those structures. optB88-vdW is close kin to rev-vdW-DF2, so their agreement shows little, and RPBE has no dispersion, so it binds large fragments too weakly. A star marks what is adsorbed. Each fragment is alone in its cell on a clean face, where a film that grows is crowded and rough. Energies are electronic, with no zero-point energy unless they say so. The slab is Ir96, with its lowest 64 atoms held, in a cell of 1.03 nm² by 27.5 Å, with a dipole correction. Its k-mesh is 2×2 shifted for structures and 3×3 shifted for energies, which are extrapolated from a Gaussian smearing of 0.2 eV. Each energy had a search for lower electronic states. rev-vdW-DF2's also tested for a magnet, and the other methods have spin only where it found one. Wavenumbers are with the slab held still, so by the reduced mass the stretch of a bond to one of its atoms is too low, by up to about half where that atom is much the lighter. Reactants and products are each at their lowest found, and apart, from runs that aren't among those timed here. Free molecules and solids were relaxed in rev-vdW-DF2 too, in cells and meshes of their own, and each method has one cutoff for them and the slab. Atoms count as bonded within 1.22 times the sum of their covalent radii plus 0.1 Å, and hollows of different stacking aren't told apart.", "search": "The learned potential PET-MAD began 18 scans and 40 guesses with the bonds half made, and refined the lowest, which it also tried at 24 other places. Another learned potential climbed from 32 copies of the lowest tops. DFT tried 2 of the lowest paths, and a lower one may exist. Moves between sites and conformers are taken to be faster than the step. One calculator jumped between all these structures, which is the likely cause of any warning on its trajectory's energy.", "known_errors": ["Against 15 barriers of small molecules on Ru, Rh, Ir and NiAl, derived from measurements (three are those of functionals that match molecular beams, one of them RPBE), the mean absolute error was 0.41 eV (46% of the mean size) in rev-vdW-DF2, 0.50 (55%) in r²SCAN+rVV10, 0.35 (39%) in optB88-vdW and 0.16 (18%) in RPBE. On average rev-vdW-DF2 put the 7 from the gas 0.56 eV (77%) too low, the 5 splittings on the surface 0.29 eV (31%) too low and the 3 recombinations 0.28 eV (22%) too high. In rev-vdW-DF2, 29 differences between them of over 0.2 eV (0.87 on average) were 58% off, and 86% had the right sign. So rev-vdW-DF2 missed our pass mark (0.2 eV and 25%, with differences under 50% off and 85% right in sign). RPBE met it. Trends between faces are barely tested. No measured case had a halogen, a precursor or a large ligand, or was on Mo or a silicide.", "A random 162 steps were searched again on PET-MAD alone, about three times as hard and from another seed. In rev-vdW-DF2 its top was over 0.1 eV lower (about 14% of a typical barrier) in 24, and that much higher in 11. Only 10 of the lower ones were converged saddles that lead to the products, and those were at most 0.5 eV lower.", "As a test of the program alone, VASP made r²SCAN+rVV10 single points on the same structures for 1099 steps of smaller fragments without spin. Its barriers differed from our DFT code's by a mean 0.004 eV (0.6% of their mean size), and by at most 0.03."], "outcome": "The top is a saddle that was converged on DFT's forces, with a negative curvature along its mode. DFT relaxations from its two sides gave the structures before and after it. Those could stop at 0.05 eV/Å, so either may be a shelf and no true minimum.", "top_above_the_reactants_eV": {"rev-vdW-DF2": 0.86, "r²SCAN+rVV10": 0.86, "optB88-vdW": 0.93, "RPBE": 0.91, "range": "0.07 eV, 8% of their mean size (0.07 eV without RPBE)"}, "top_above_the_free_molecule_eV": {"rev-vdW-DF2": -0.56, "r²SCAN+rVV10": -0.8, "optB88-vdW": -0.34, "RPBE": 0.23, "range": "1.03 eV, 213% of their mean size (0.46 eV without RPBE)", "signs": "differ, but only by RPBE's"}, "reaction_energy_eV": {"rev-vdW-DF2": -0.89, "r²SCAN+rVV10": -0.99, "optB88-vdW": -0.82, "RPBE": -0.8, "range": "0.19 eV, 22% of their mean size (0.17 eV without RPBE)", "signs": "agree"}, "rates": {"about": "By transition-state theory, at kT/h over the highest in free energy of the top and the two sides, with no tunnelling, diffusion or count of equivalent paths. Where two fragments meet, a constant is per site, and is to be multiplied by both coverages. The adsorbate's atoms vibrate harmonically on a rigid slab, with imaginary modes and those under 50 cm⁻¹ raised to that, which understates the entropy of what is loosely bound.", "°C": [200, 300, 400], "forward": {"rev-vdW-DF2_zero_point_change_to_the_top_eV": -0.06, "rev-vdW-DF2_prefactor_over_the_top_at_300_°C_per_s": "7.5e+12", "log10_rate_constant_per_s": {"rev-vdW-DF2": [4.4, 5.9, 7.0], "r²SCAN+rVV10": [4.3, 5.8, 6.9], "optB88-vdW": [3.6, 5.2, 6.4], "RPBE": [3.8, 5.5, 6.6], "range": [0.8, 0.7, 0.6], "range_without_RPBE": [0.8, 0.7, 0.6]}}, "backward": {"rev-vdW-DF2_zero_point_change_to_the_top_eV": -0.03, "rev-vdW-DF2_prefactor_over_the_top_at_300_°C_per_s": "1.4e+13", "log10_rate_constant_per_s": {"rev-vdW-DF2": [-5.1, -1.9, 0.4], "r²SCAN+rVV10": [-6.3, -2.8, -0.4], "optB88-vdW": [-5.2, -2.0, 0.3], "RPBE": [-4.7, -1.5, 0.7], "range": [1.6, 1.3, 1.1], "range_without_RPBE": [1.2, 0.9, 0.8]}}, "from_the_gas": {"about": "Of an ideal gas that is trapped at every collision, and then either leaves or takes this step, on 15 sites a nm².", "collisions_per_site_and_s_at_10_Pa": [16000.0, 14000.0, 13000.0], "log10_chance_per_collision": {"rev-vdW-DF2": [0.0, 0.0, -0.2], "r²SCAN+rVV10": [0.0, 0.0, 0.0], "optB88-vdW": [-0.5, -1.0, -1.4], "RPBE": [-6.5, -6.0, -5.7], "range": [6.5, 6.0, 5.7], "range_without_RPBE": [0.5, 1.0, 1.4]}}}, "in_rev-vdW-DF2": {"apart": {"HCN*": "C to 2 Ir; N to 2 Ir", "CH*": "C to 3 Ir", "N*": "N to 3 Ir"}, "along_the_path": {"before": {"eV_against_the_top_on_the_structures_mesh": -0.78, "parting_C1–N3_Å": 1.34, "bonded": "C to 2 Ir; N to 2 Ir"}, "top": {"eV_against_the_top_on_the_structures_mesh": 0.0, "parting_C1–N3_Å": 1.71, "bonded": "C to 3 Ir; N to 3 Ir"}, "after": {"eV_against_the_top_on_the_structures_mesh": -0.44, "parting_C1–N3_Å": 2.26, "bonded": "C to 3 Ir; N to 3 Ir"}}, "at_the_top": {"bonds_to_the_slab_Å": {"C1–Ir(s)": [2.07, 2.09, 2.09], "N3–Ir(s)": [1.98, 2.08, 2.08]}, "own_bonds_Å": {"C1–H2": 1.09, "C1–N3": 1.71}, "bader_charge_e": -0.8, "bader_charges_e": {"C1": -0.2, "H2": 0.13, "N3": -0.72}, "work_function_eV": {"clean": 5.75, "with_it": 5.49}, "d_band_centre_of_the_bonded_atoms_when_clean_eV": -2.13, "largest_move_of_a_slab_atom_Å": 0.19, "wavenumbers_cm-1": "484i 286 329 374 457 591 813 996 3053", "structure_Å": "C1 0.00 0.00 1.40; H2 0.00 0.18 2.48; N3 -0.02 -1.71 1.32; Ir(s) 1.46 -0.82 0.15; Ir(s) -0.01 1.58 0.07; Ir(s) -1.47 -0.80 0.15; Ir(s) 0.00 -3.25 0.08"}}, "notes": ["No barrier was sought between the gas and its adsorbed state."], "run_times": ["a search for a fragment's poses with the learned potential PET-MAD (99 atoms): 209 s on 16 vCPUs (AMD EPYC).", "a search for a step's saddles with the learned potential PET-MAD (99 atoms): 727 s on 16 vCPUs (AMD EPYC).", "rev-vdW-DF2 search for a saddle and its ends in our DFT code, with the learned potential PET-MAD choosing the steps (99 atoms): 1,250 s on 16 vCPUs (AMD EPYC).", "rev-vdW-DF2 relaxation of a slab in our DFT code (96 atoms): 58 s on 16 vCPUs (AMD EPYC).", "rev-vdW-DF2 single point on a slab in our DFT code, with a search for lower electronic states, 3 runs (96 to 99 atoms): 30 to 749 s each on 16 vCPUs (AMD EPYC).", "r²SCAN+rVV10 single point on a slab in our DFT code, with a search for lower electronic states, 2 runs (96 to 99 atoms): 206 to 281 s each on 16 vCPUs (AMD EPYC).", "optB88-vdW single point on a slab in our DFT code, with a search for lower electronic states, 2 runs (96 to 99 atoms): 52 to 64 s each on 16 vCPUs (AMD EPYC).", "RPBE single point on a slab in our DFT code, with a search for lower electronic states, 2 runs (96 to 99 atoms): 39 to 73 s each on 16 vCPUs (AMD EPYC).", "searches for saddles and their ends with a learned potential, and not DFT (99 atoms): 13 s on one shared H100.", "rev-vdW-DF2 force constants of an adsorbate by finite differences in our DFT code (99 atoms): 510 s on 16 vCPUs (AMD EPYC)."]}